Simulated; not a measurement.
{"formula": "Cu3Fe2(SeO3)6", "space_group": "P2_1/c", "property": "a calculation that gave no result", "of": {"calculation": "magnetocrystalline anisotropy", "settings": {"functional": "r2SCAN", "self-consistent": false}}, "method": {"name": "magnetocrystalline anisotropy, for the crystal as relaxed in r²SCAN+U (U = 3 eV on Cu and 2.5 eV on Fe)", "program": "dft"}, "notes": ["The remaining notes are on the crystal's structure and ground state.", "A real form can lie above another if it is made at high pressure or temperature. DFT can also misrank two forms, as r²SCAN puts rutile above anatase, and hcp Co above bcc.", "In our tests on ten oxides and oxychlorides of divalent Cu, the gap in r²SCAN with a U missed measured ones by 0.4 eV on average, and was from 1.0 too narrow to 0.4 too wide.", "r²SCAN+U can choose the wrong magnetic order, or give one to a crystal that really has none.", "Where Cu is beyond divalent, the gap and the moments can be false: r²SCAN with a U gave both to LaCuO₃, whose films are paramagnetic metals (Wang et al., arXiv:2504.07369, 2025)."], "caution": "The crystal's structure or ground state is in some doubt; see the notes after the results.", "structure": {"cell": {"a": 5.409, "b": 18.953, "c": 9.147, "beta": 123.76}, "sites": [["Cu", "2a", 0, 0, 0], ["Cu", "4e", 0.2906, 0.0094, 0.6803], ["Fe", "4e", 0.2699, 0.1567, 0.2404], ["Se", "4e", 0.039, 0.7212, 0.0604], ["Se", "4e", 0.2392, 0.5966, 0.8593], ["Se", "4e", 0.4277, 0.6163, 0.4741], ["O", "4e", 0.0157, 0.7141, 0.2391], ["O", "4e", 0.07, 0.1934, 0.9936], ["O", "4e", 0.0781, 0.578, 0.3873], ["O", "4e", 0.1282, 0.5386, 0.9569], ["O", "4e", 0.2982, 0.5392, 0.7355], ["O", "4e", 0.3288, 0.0562, 0.8783], ["O", "4e", 0.4057, 0.1093, 0.4712], ["O", "4e", 0.4141, 0.7299, 0.1612], ["O", "4e", 0.4778, 0.5933, 0.3093]], "relaxed_in": "r²SCAN+U (U = 3 eV on Cu and 2.5 eV on Fe)", "starting_structure": "a measured one from the Crystallography Open Database"}, "ground_state": {"method": "r²SCAN+U", "program": "dft", "energy_above_hull_meV_per_atom": 6, "magnetic_order": "antiferromagnetic"}, "notes_on_the_results": {"notes": ["The anisotropy is not settled, since the spins' response to spin–orbit coupling comes out unstable. An unstable response may be the method's fault, or the calculated collinear order may be no minimum.", "The remaining notes are on the crystal's structure and ground state.", "The crystal lies 6 meV per atom above another structure of this formula, a measured one (COD 1558109) in space group P2_1/c too but with its atoms arranged differently."]}, "run_times": {"this_calculation": ["r²SCAN single point with force-theorem magnetic anisotropy, stopped by an error, 2 runs (116 atoms, 6 k-points, spin-polarised): 25 to 28 min each on 16 vCPUs (AMD EPYC).", "r²SCAN single point with force-theorem magnetic anisotropy, stopped by an error (116 atoms, 6 k-points, spin-polarised): 29 min on 32 vCPUs (AMD EPYC).", "Together these used 30 vCPU-hours."]}}